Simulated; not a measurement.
{"formula": "Mg3ZnO4", "space_group": "Cm", "property": "vacancy", "of": {"defect": "Mg vacancy", "site": ["Mg", "2a", 0.2488, 0, 0.915], "charge": 0}, "method": {"name": "r²SCAN supercell, relaxed in a fixed cell", "program": "dft", "known_error": "In 25 pure metals the vacancy's energy was 0.3 eV from the measured one on average and up to 1.1 eV off, and five vacancies other than O's in compounds with a gap were 0.2 to 1.1 eV too low; no alloy or metallic compound was checked, and of magnetic compounds only two oxides, whose O vacancies were 0.3 and 0.9 eV too high."}, "notes": ["It is in a supercell of 80 atoms that repeats every 10.0 Å.", "In the compound the chemical potential of Mg is at most its element's, and wherever it is lower, the vacancy costs less by as much.", "Only the neutral defect was calculated, though in a crystal with a gap a charged one may cost less.", "An element's sites are numbered in the order in which the structure lists them.", "The remaining notes are on the crystal's structure and ground state.", "The gap in r²SCAN is typically 20 to 30% too narrow, by our tests."], "caution": "Some of these results are doubtful; see the notes after them.", "values": {"formation_energy_with_its_atom_put_in_its_element_eV": 9.2, "the_same_with_no_atom_moved_eV": 9.73, "element_as": "hcp Mg (space group P6_3/mmc)", "change_of_net_moment_muB": 2.0}, "structure": {"cell": {"a": 11.656, "b": 3.274, "c": 5.655, "beta": 119}, "sites": [["Mg", "2a", 0, 0, 0], ["Mg", "2a", 0.2488, 0, 0.915], ["Mg", "2a", 0.498, 0, 0.5028], ["Zn", "2a", 0.7461, 0, 0.4172], ["O", "2a", 0.0554, 0, 0.723], ["O", "2a", 0.3032, 0, 0.3046], ["O", "2a", 0.5503, 0, 0.2197], ["O", "2a", 0.8053, 0, 0.8086]], "relaxed_in": "r²SCAN", "starting_structure": "an ordered model of a disordered alloy, made by putting other elements into a structure from the Materials Project or the Crystallography Open Database and relaxing it with the learned potential PET-OMat"}, "ground_state": {"method": "r²SCAN", "program": "dft", "energy_above_hull_meV_per_atom": 82, "magnetic_order": "none"}, "notes_on_the_results": {"notes": ["Of the sites that DFT relaxed, the cheapest is Mg2.", "Relaxing moves the nearest atoms: 4 O by 0.23 Å outwards on average.", "The crystal's gap in r²SCAN is 3.21 eV, and the vacancy leaves 1.0 electrons in it, about 0.3 eV above the valence band, and 2.0 empty states in it, about 0.4 eV above the valence band.", "Many real oxides, nitrides and halides trap a hole on one or two anions beside a cation's vacancy, and a functional without exact exchange tends to spread it. So such a vacancy's empty levels may lie much deeper in the gap, and nothing here shows that it is a shallow acceptor.", "A learned potential (PET-OMat) gave DFT its first guesses, and found no other low minimum by pushing the atoms around this vacancy. 12 further starting structures for DFT had a new bond between two of the vacancy's anions. Those gave no clearly lower form. Also relaxed: Mg1 from its first guess, 0.07 eV higher (its largest move is O's 0.26 Å); Mg3 from its first guess, 0.10 eV higher (its largest move is O's 0.25 Å); Mg2 from a starting structure with bonded anions, 1.06 eV higher (its largest move is O's 1.16 Å, its shortest new contact is O–O at 1.53 Å and its highest filled level lies about 0.5 eV above the valence band); Mg2 from a starting structure with bonded anions, 1.13 eV higher; Mg1 from a starting structure with bonded anions, 1.22 eV higher; Mg3 from a starting structure with bonded anions, 1.25 eV higher; Mg3 from a starting structure with bonded anions, 1.31 eV higher; Mg1 from a starting structure with bonded anions, 1.40 eV higher; Mg1 from a starting structure with bonded anions, 1.48 eV higher; Mg3 from a starting structure with bonded anions, 1.51 eV higher; Mg1 from a starting structure with bonded anions, 1.52 eV higher; Mg2 from a starting structure with bonded anions, 1.60 eV higher; and 1 more.", "The remaining notes are on the crystal's structure and ground state.", "Another structure of this formula, one from the Materials Project in space group Pm-3m, lies 60 meV per atom below the crystal."]}, "run_times": {"this_property": ["The learned potential PET-OMat, relaxations of a supercell with a vacancy (79 atoms, 3 defect positions): 56 s on 16 vCPUs (AMD EPYC).", "r²SCAN relaxation in a fixed cell, 19 runs (9 k-points): from 24 s (80 atoms, 4 steps) to 95 s (79 atoms, spin-polarised, 6 steps) on 16 vCPUs (AMD EPYC), summing to 17 min.", "r²SCAN single point, 42 runs (79 atoms, spin-polarised): from 33 s (9 k-points) to 3.9 min (3×3×3 k-mesh) on 16 vCPUs, summing to 40 min.", "r²SCAN single point, 2 runs (8 atoms): 7 s (90 k-points) and 11 s (270 k-points) on 4 vCPUs (AMD EPYC).", "Together these used 15 vCPU-hours.", "Its runs, timed or not, include those on the perfect crystal, but not any shared ones behind its element's energy."]}}